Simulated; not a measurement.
{"formula": "Pt2Ga3", "space_group": "P-3m1", "property": "Bader charges", "method": {"name": "r²SCAN, with Bader's analysis of the density", "program": "our DFT code", "known_error": "In our tests on over 100 crystals, our DFT code's and VASP's mean charges of an element differed by 0.01 e in the median, and by about 0.3 e at most, in perchlorates, where our DFT code's match a calculation with all the electrons."}, "notes": ["A Bader charge is not an oxidation state: in a salt it's usually smaller, and in an alloy it also counts how the atoms share the space.", "Our own script averages the atoms' charges, and gives any maximum of the density on a bond between two like atoms of a non-metal or metalloid to those atoms.", "Electrons between the atoms, as in an electride, count as an atom's unless the density has a maximum there.", "The values leave out spin–orbit coupling."], "structure": {"cell": {"a": 4.242, "c": 5.249}, "sites": [["Pt", "2d", "1/3", "2/3", 0.1656], ["Ga", "1a", 0, 0, 0], ["Ga", "2d", "1/3", "2/3", 0.6432]], "relaxed_in": "r²SCAN", "starting_structure": "a measured one from the Crystallography Open Database"}, "values": {"mean_charges_e": {"Pt": -1.14, "Ga": 0.76}, "mean_basin_volumes_Å3": {"Pt": 21.4, "Ga": 13.0}}, "ground_state": {"method": "r²SCAN", "program": "our DFT code", "energy_above_hull_meV_per_atom": 20, "magnetic_order": "none"}, "run_times": {"this_property": ["Our DFT code, r²SCAN single point with Bader charges (5 atoms, 1,152 k-points): 7 s on 4 vCPUs (AMD EPYC)."]}}